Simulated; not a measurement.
{"formula": "Sr2La2O5", "space_group": "Cmce", "property": "effective masses", "method": {"name": "r²SCAN without spin–orbit coupling or phonons, as the bare bands' conductivity masses, averaged over each edge's carriers at 300 K", "program": "The DFT code and BoltzTraP2 26.3.1", "known_error": "In our tests against HSE06 with spin–orbit coupling, r²SCAN's mean masses were 8% off for the electrons of 12 semiconductors and 13% off for the holes of nine, which were mostly too light."}, "notes": ["A carrier's mass is the harmonic mean over directions.", "The distance to the next band is the least at one k-point, among the states within 0.1 eV of the edge.", "Coordinates of k are in the reciprocal axes of the conventional cell.", "The remaining notes are on the crystal's structure and ground state.", "The gap in r²SCAN is typically 20 to 30% too narrow, by our tests."], "structure": {"cell": {"a": 12.277, "b": 6.821, "c": 6.858}, "sites": [["Sr", "8d", 0.2063, 0, 0], ["La", "8f", 0, 0.1673, 0.667], ["O", "4a", 0, 0, 0], ["O", "16g", 0.13, 0.1585, 0.3481]], "relaxed_in": "r²SCAN", "starting_structure": "a calculated one from the Alexandria database"}, "values": {"electron_mass_mₑ": 1.4, "electron_masses_by_direction_mₑ": {"along c": 0.84, "along b": 1.2, "along a": 5.2}, "electron_density_of_states_mass_mₑ": 1.7, "effective_density_of_conduction_states_at_300_K_per_cm3": 5.7e+19, "conduction_bottom_at": "zone-boundary point k = (1, 0, 0)", "distance_to_the_next_conduction_band_eV": 0.56, "hole_mass_mₑ": 2.2, "hole_masses_by_direction_mₑ": {"along b": 1.4, "along c": 1.7, "along a": 24}, "hole_density_of_states_mass_mₑ": 4.5, "effective_density_of_valence_states_at_300_K_per_cm3": 2.4e+20, "valence_top_at": "Γ", "distance_to_the_next_valence_band_eV": 0.0}, "ground_state": {"method": "r²SCAN", "program": "dft", "energy_above_hull_meV_per_atom": 60, "magnetic_order": "none"}, "notes_on_the_results": {"notes": ["The valence band comes within 0.02 eV of its top at the zone-boundary point k = (1, 0, 0) too."]}, "run_times": {"this_property": ["r²SCAN single point with band energies, 6 runs (18 atoms, 36 k-points): from 8 s (bands at 40 k-points) to 21 s (bands at 320 k-points) on 16 vCPUs (AMD EPYC), summing to 91 s.", "BoltzTraP2, band interpolation and Boltzmann transport (18 atoms, 7 bands, 550 irreducible k-points): 15 s on 4 vCPUs (Intel Xeon).", "Together these used 25 vCPU-minutes."]}}